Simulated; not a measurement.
{"material": "amorphous Ge₆S₅₇Se₃₇", "nominal_atomic_percent": {"Ge": 6.0, "S": 57.0, "Se": 37.0}, "how_its_cells_were_made": "A learned potential (a NEP) cooled 6 melts of about 100 atoms (starting temperature 1200 K) at 0.7 K/ps, under 0.3 GPa, and another, PET-MAD, annealed them. VASP, in r²SCAN+rVV10 without spin, then relaxed each glass's atoms and volume at 0 K. The melts were cooled under a load, which was chosen to bring six trial glasses near their measured densities. So fast a quench leaves more disorder than a real glass has, and the composition may really crystallise or unmix.", "cell": "Number 6 of 6. One cell's values scatter about the glass's.", "atoms_in_the_cell": {"Ge": 6, "S": 57, "Se": 37}, "structure": {"method": "A learned potential's quench, last relaxed in r²SCAN+rVV10 by our DFT code.", "cubic_cell_side_angstrom": 14.32, "positions_angstrom": {"Ge": [[5.06, 1.98, 10.0], [12.46, 3.1, 11.53], [13.25, 6.16, 12.56], [0.16, 12.66, 2.25], [12.21, 13.11, 14.25], [1.18, 12.19, 5.47]], "S": [[13.08, 13.33, 12.19], [12.9, 3.16, 13.72], [2.38, 10.34, 5.0], [10.18, 13.93, 0.39], [3.75, 13.2, 12.65], [2.41, 5.33, 4.93], [4.05, 2.44, 12.0], [0.48, 7.65, 11.87], [9.45, 10.74, 5.5], [10.67, 1.78, 11.34], [4.84, 8.22, 10.02], [8.46, 11.12, 10.12], [12.94, 7.5, 1.25], [3.94, 6.72, 4.54], [12.39, 13.02, 6.54], [1.93, 11.68, 1.33], [12.13, 9.12, 9.88], [11.98, 6.52, 2.74], [6.51, 3.61, 3.15], [8.84, 9.81, 13.5], [5.61, 2.99, 13.2], [3.61, 7.68, 2.8], [7.93, 11.67, 13.67], [10.25, 9.04, 4.63], [9.52, 0.01, 8.54], [11.7, 14.17, 4.88], [12.42, 10.96, 0.51], [9.2, 13.15, 13.05], [9.06, 5.66, 12.68], [9.32, 9.26, 1.11], [12.67, 10.26, 11.45], [12.16, 5.22, 10.85], [2.48, 9.79, 6.98], [13.63, 0.04, 1.09], [8.82, 9.29, 9.3], [6.69, 0.62, 1.31], [6.25, 11.59, 4.24], [14.01, 7.39, 6.3], [11.8, 7.3, 13.84], [13.39, 11.42, 5.79], [8.91, 7.5, 4.89], [10.28, 8.31, 10.37], [11.99, 12.21, 10.89], [2.14, 13.68, 11.66], [3.8, 2.16, 4.98], [4.53, 14.18, 9.44], [11.61, 1.68, 5.72], [12.69, 6.62, 7.61], [1.22, 6.82, 10.18], [8.34, 4.76, 0.04], [14.26, 2.25, 10.5], [8.31, 3.18, 6.03], [7.6, 8.99, 2.18], [7.29, 2.0, 10.3], [1.18, 13.76, 3.9], [0.1, 4.56, 13.59], [0.47, 12.79, 8.91]], "Se": [[5.69, 9.15, 8.19], [12.46, 4.33, 2.58], [6.97, 6.85, 2.31], [9.28, 6.6, 6.88], [4.18, 10.9, 7.87], [3.16, 8.95, 14.11], [0.65, 2.18, 7.11], [11.39, 0.86, 9.39], [6.08, 8.55, 11.82], [2.79, 5.38, 11.03], [8.45, 12.08, 4.08], [5.62, 11.55, 2.13], [5.46, 13.01, 11.0], [2.04, 13.34, 7.36], [1.47, 11.78, 10.52], [7.95, 3.95, 9.5], [4.34, 2.93, 3.03], [1.54, 6.14, 6.76], [4.92, 6.66, 1.24], [8.04, 1.18, 5.26], [6.84, 1.15, 13.49], [11.18, 5.26, 6.64], [10.34, 3.34, 2.56], [4.4, 5.34, 9.36], [4.16, 3.24, 8.25], [7.46, 5.55, 11.14], [9.68, 12.18, 8.44], [4.57, 0.07, 5.18], [4.87, 13.72, 1.65], [6.36, 0.28, 6.67], [1.32, 10.34, 13.92], [9.47, 2.87, 0.44], [0.32, 3.7, 8.85], [12.67, 11.2, 2.73], [6.74, 4.58, 5.07], [13.51, 2.81, 5.4], [4.98, 10.14, 13.1]]}}, "density": {"method": "The volume that VASP's r²SCAN+rVV10 gave after the learned potential's quench.", "known_error": "It was about 4% under the measured density in 32 chalcogenide glasses and films.", "g_per_cm3": 2.93}, "thermal_conductivity": {"method": "Calculated by the harmonic theory of Allen and Feldman, in r²SCAN+rVV10 without spin, by our plane-wave PAW DFT code. That relaxed the cell's atoms again at its volume, to 0.003 eV/Å, and found its force constants by perturbation theory, at 300 eV and Γ. They were interpolated to 4×4×4 wavevectors, with the long-ranged forces of the Born charges. A mode's diffusivity sums its couplings to the others by the heat flux, and we gave that sum's delta function a Gaussian's standard deviation of 0.49 meV, which is four spacings of the lower half of the modes. The modes have Bose–Einstein statistics, and the structure is frozen at every temperature. Anharmonicity, the long free paths of sound waves, any electrons' heat and a film's interfaces are left out.", "known_error": "It usually reads low, and it failed its check on changes. For about 35 chalcogenide glasses and films at room temperature, it gave a median of about 0.75 of the measured value, and 0.6 to 1.15 for eight in ten. Most bulk selenides read about 0.7, as did Ge₂Sb₂Te₅, the best-measured film, while one laboratory's films and two Te-rich glasses mostly read high. It followed the changes among bulk Ge–Ga–Se glasses, but among like tellurides it did worse than assuming none. Other temperatures are unchecked, and many such glasses soften or crystallise below 600 K.", "at_300_k_w_per_m_k": 0.126, "along_x_y_and_z_at_300_k_w_per_m_k": [0.129, 0.113, 0.136], "by_temperature_w_per_m_k": {"100 K": 0.116, "150 K": 0.122, "200 K": 0.124, "250 K": 0.125, "300 K": 0.126, "400 K": 0.127, "500 K": 0.127, "600 K": 0.127}}, "dielectric_response": {"method": "Perturbation theory in r²SCAN+rVV10 by our DFT code, on one shifted k-point, with the ions' part from the harmonic modes at Γ. One soft mode can dominate that part in a cell.", "known_error": "These weren't checked against measurements, and defect levels in a quenched cell's gap can inflate them. In 99 chalcogenide cells the electronic constant was a median 6% above that of a method in VASP, and the static one 9%.", "electronic_dielectric_constant": 5.28, "static_dielectric_constant": 6.11, "mean_born_charges_e": {"Ge": 2.4, "S": -0.32, "Se": 0.11}}, "run_times": ["r²SCAN+rVV10 relaxation, perturbation theory with a field and Allen–Feldman sums in our DFT code (100 atoms): 680 s on 16 vCPUs (AMD EPYC)."]}